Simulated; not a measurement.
{"formula": "PdCu4Ge", "space_group": "C2/m", "property": "optical response and colour of a metal", "method": {"name": "r²SCAN", "program": "dft", "known_error": "In our tests on 21 metals, its reflectance near 633 nm missed the measured one by 4 percentage points in the median, but by 19 to 28 in copper, TiN and AuAl₂, and in an earlier test by 38 in VN."}, "notes": ["The spectrum is that of independent particles, without local fields or spin–orbit coupling. The free electrons' damping isn't calculated, but taken as 0.1 eV. The transitions between bands are smeared by 0.1 eV, and their lifetimes, which would smooth peaks and dips, are left out.", "A reflectance is a flat surface's at normal incidence, and the colour is that of its mirror reflection in daylight. They and ε are means over polarisations. The film is free-standing and has that mean ε, and the sunlight is AM1.5G. The sphere is far smaller than the wavelength, and a value for a range is a mean over photon energy.", "r²SCAN puts the filled d bands of Cu too high, so any transitions from them begin too low, in a true metal by some tenths of an eV.", "The lowest plasmon is taken as the first energy at which ε₁ rises through zero with an ε₂ under 2, or under 5 if that zero is sharp. The strongest peak of energy loss can lie far higher. Over 8 eV ε₁ often grazes zero, so the plasmon can be many eV wide, and another zero could have counted. Its energy hasn't been tested against measurement."], "structure": {"cell": {"a": 8.368, "b": 3.814, "c": 5.107, "beta": 111.31}, "sites": [["Pd", "2a", 0, 0, 0], ["Cu", "4i", 0.32, 0, 0.6642], ["Cu", "4i", 0.3388, 0, 0.1727], ["Ge", "2c", 0, 0, 0.5]], "relaxed_in": "r²SCAN", "starting_structure": "a calculated one from the Alexandria database"}, "values": {"unscreened_plasma_energy_of_free_electrons_eV": 6.45, "least_unscreened_plasma_energy_over_polarisations_eV": 5.93, "polarisation_of_plasmon_and_onset": "in the direction in which the crystal conducts best", "lowest_plasmon_eV": 16.01, "interband_onset_eV": null, "reflectance_percent": {"450 nm": 54, "550 nm": 59, "633 nm": 66, "650 nm": 68}, "permittivity_at_633_nm": {"ε1": -10, "ε2": 12}, "interband_ε2": {"0.5 eV": 84, "0.75 eV": 54, "1 eV": 39, "1.25 eV": 22, "1.5 eV": 16, "2 eV": 12, "3 eV": 9.5, "5 eV": 7.0}, "plasmonic_quality_−ε1/ε2_at_633_nm": 0.83, "colour_CIELAB": {"L*": 82, "a*": 3, "b*": 6, "C*": 6}, "sunlight_absorbed_by_an_opaque_piece_percent": 29, "daylight_through_a_10_nm_film_percent": 33, "width_of_hyperbolic_range_eV": 0.0, "absorption_of_a_small_sphere_in_water_um2_per_um3": {"400 to 700 nm": 22, "700 to 1350 nm": 3.5}, "mean_interband_ε2_from_800_to_2500_nm": 40}, "ground_state": {"method": "r²SCAN", "program": "dft", "energy_above_hull_meV_per_atom": 60, "magnetic_order": "none"}, "notes_on_the_results": {"notes": ["The free electrons' plasma energy is 6.45 eV (7.1 at 4° from c, 6.3 along b and 5.9 nearly perpendicular to the bc plane). The plasmon is given for light polarised in the direction in which the crystal conducts best. With the transitions between bands, the lowest plasmon lies at 16.01 eV, where that polarisation's ε₁ rises through zero and ε₂, with the free electrons' part, is 1.3.", "For light polarised in the direction in which the crystal conducts best, the ε₂ of the transitions between bands is already over 1 at 0.3 eV, the lowest energy that is looked at, so no onset is given. A clear window, in which it stays under 1 just above the plasmon, is looked for only where the plasmon lies under 5 eV.", "At 633 nm, depending on the polarisation, the reflectance runs from 63 to 72%, a contrast of 9 points.", "The absorption of a small sphere of it in water has no strong, clear peak between 0.5 and 5 eV, but rises to 63 μm² per μm³ by 5 eV. The sphere's plasmon needs ε₁ near −3.5 and a small ε₂.", "From 3.85 eV to 5.06 eV, ε₁ is negative for one polarisation and positive for another, and that is the widest of several such stretches. But to count as hyperbolic it has to be larger in size than ε₂ in both, and no such range is 0.05 eV wide. Within that stretch it comes nearest at 4.76 eV, where ε is −0.92 + 6.9i at 21° from c and 0.45 + 7.2i along b."]}, "run_times": {"this_property": ["r²SCAN single point with independent-particle optics (6 atoms, 864 k-points, 432-point k-mesh for the optics, 86 bands, k·p interpolation between the k-points): 1.7 min on 4 vCPUs (Intel Xeon)."]}}